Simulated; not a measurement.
{"formula": "C12H11ClFeO", "space_group": "P2_1", "property": "refractive index and optical absorption", "method": {"name": "r²SCAN+rVV10 by independent particles, moved to HSE06's gap, without excitons, local fields, phonons or spin–orbit coupling", "program": "dft"}, "notes": ["The onsets rest on HSE06's gap, which is too narrow in such crystals, and leave out excitons, which lower a real edge and so take back much of that error, or reverse it. In our two tests, that gap lay 0.3 and 0.4 eV above the measured edge of absorption.", "The remaining notes are on the crystal's structure and ground state.", "In a crystal of molecules, the gap in r²SCAN+rVV10 was typically 35 to 45% narrower than by G₀W₀ in our tests."], "caution": "Some of these results are doubtful; see the notes after them.", "structure": {"cell": {"a": 7.292, "b": 9.513, "c": 7.429, "beta": 99.42}, "sites": [["Fe", "2a", 0.2006, 0.0004, 0.1635], ["H", "2a", 0.0484, 0.2133, 0.3554], ["H", "2a", 0.1039, 0.3325, 0.9612], ["H", "2a", 0.1273, 0.7585, 0.3488], ["H", "2a", 0.1529, 0.6132, 0.9546], ["H", "2a", 0.2202, 0.9925, 0.5422], ["H", "2a", 0.1866, 0.1217, 0.8173], ["H", "2a", 0.2417, 0.3863, 0.5853], ["H", "2a", 0.2537, 0.8447, 0.8529], ["H", "2a", 0.3794, 0.2528, 0.1145], ["H", "2a", 0.4506, 0.3644, 0.4945], ["H", "2a", 0.4783, 0.8004, 0.1728], ["C", "2a", 0.0353, 0.104, 0.3158], ["C", "2a", 0.0471, 0.402, 0.8512], ["C", "2a", 0.0714, 0.5511, 0.8488], ["C", "2a", 0.0741, 0.8624, 0.3121], ["C", "2a", 0.1247, 0.9874, 0.4147], ["C", "2a", 0.2786, 0.0726, 0.9283], ["C", "2a", 0.3126, 0.9251, 0.948], ["C", "2a", 0.3406, 0.4386, 0.5119], ["C", "2a", 0.3779, 0.1419, 0.084], ["C", "2a", 0.4179, 0.5666, 0.6191], ["C", "2a", 0.4323, 0.9017, 0.1168], ["C", "2a", 0.4761, 0.0367, 0.2008], ["O", "2a", 0.3917, 0.6863, 0.5608], ["Cl", "2a", 0.2201, 0.4824, 0.2912]], "relaxed_in": "r²SCAN+rVV10", "starting_structure": "a measured one from the Crystallography Open Database"}, "values": {"refractive_index_at_long_wavelengths": 1.78, "electronic_permittivity": 3.16, "refractive_index_at_589_nm": 1.81, "refractive_index_at_589_nm_by_polarisation": {"along b": 1.75, "nearly perpendicular to the ab plane": 1.8, "at 4° from a": 1.88}, "birefringence_at_long_wavelengths": 0.101, "birefringence_at_589_nm": 0.13, "abbe_number": 30, "onset_of_direct_absorption_at_1_per_μm_eV": 4.0, "onset_above_band_gap_eV": 0.08, "onset_of_direct_absorption_at_10_per_μm_eV": 4.15, "direct_absorption_at_589_nm_per_μm": 0, "efficiency_of_an_ideal_solar_cell_0.5_μm_thick_by_direct_absorption_percent": 0.0}, "ground_state": {"method": "r²SCAN+rVV10", "program": "dft", "energy_above_hull_meV_per_atom": 239, "magnetic_order": "none"}, "notes_on_the_results": {"notes": ["The shift to HSE06's gap, of 1.51 eV, is probably set by d or f levels. It would then be false for the other transitions, and this spectrum far from the real one.", "Every transition is moved up by 1.51 eV, which makes the least direct gap 3.96 eV, as in HSE06. The band gap in HSE06 is 3.92 eV, and without phonons nothing is absorbed between the two.", "The transition across r²SCAN+rVV10's least direct gap, at Γ, is weak: its Kane energy 2|p|²/m is 0.01 eV, as a mean over polarisations. That is summed over the 2 transitions within about 0.03 eV of the lowest. The first transition at that point whose mean Kane energy is 1 eV or more lies 1.69 eV higher.", "Some polarisation reaches 1 per μm at 3.99 eV, but from 4.70 to 4.87 eV none does, and only at 5.23 eV do they all. The first polarisation lies nearly perpendicular to the bc plane and the last nearly perpendicular to the ab plane, 70° apart. In between, the strongest absorption falls back to 0.01 per μm, at 4.78 eV.", "Up to 11 eV, the mean ε₂, smoothed by 0.1 eV, has 5 peaks, of which the lowest in energy and the most prominent are 0.90 at 4.2 eV, 2.3 at 5.9 eV, 5.8 at 6.9 eV and 3.3 at 9.2 eV.", "A weaker band lies below the main absorption, and the onset at 1 per μm may be either's.", "If this gap lies between the filled and the empty d levels of Fe, HSE06 may overstate it, since in pyrite it sets such levels over 1 eV farther apart than GW does (Zhang and Jiang, 2021, Front. Chem. 9, 747972). The onsets would then be too high, and the index too low."], "on_the_method": {"known_error": "In our test on pyrite, in which so large a shift was set by d levels, this method put the edge of absorption over 1 eV too high."}}, "run_times": {"this_property": ["HSE06 single point with band energies (52 atoms, 20 k-points, bands at 8 k-points): 57 s on 16 vCPUs (AMD EPYC).", "r²SCAN+rVV10 single point with independent-particle optics (52 atoms, 36 k-points, 18-point k-mesh for the optics, 222 bands, k·p interpolation between the k-points): 60 s on 16 vCPUs (Intel Xeon).", "r²SCAN+rVV10 single point with independent-particle optics (52 atoms, 36 k-points, 1 k-point for the optics, 77 empty bands): 32 s on 16 vCPUs (AMD EPYC).", "Together these used 40 vCPU-minutes."]}}